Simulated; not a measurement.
{"formula": "Rb3HoAc2Te6", "space_group": "C2/m", "property": "refractive index and optical absorption", "method": {"name": "r²SCAN+rVV10 by independent particles, moved to HSE06's gap, without excitons, local fields, phonons or spin–orbit coupling", "program": "our DFT code", "known_error": "We have no test with 4f electrons held in the core, and in our tests on 54 other crystals with direct gaps over 1.2 eV, it missed the refractive index measured below the gap by 3% on average."}, "notes": ["If p, d or f levels of Te form a band edge, spin–orbit coupling mixes them, which can brighten a weak or forbidden transition, though not one that parity forbids, and can shrink the spread between polarisations. The 4f electrons of Ho are held in the core, so every transition from or to them is missing, and the real crystal can absorb light below these onsets.", "Spin–orbit coupling, which is left out, may lower the onsets.", "The onsets share the error of HSE06's gap. In our tests on six semiconductors with 4f electrons in the core, HSE06's gap was narrower than the measured one, mostly an edge of absorption, by 0.35 eV on average and by up to 0.6.", "Coordinates of k are in the reciprocal axes of the conventional cell.", "The remaining notes are on the crystal's structure and ground state.", "Ho is calculated as trivalent, with its 4f electrons held in the core, so their moment and levels are left out. Its PAW file is pslibrary's, regenerated with an added f projector that was set by agreement with VASP.", "The ground state leaves out spin–orbit coupling, which may narrow its gap.", "The gap in r²SCAN+rVV10 is usually too narrow, but the 4f levels that are left out, above all Pr's and Tb's, can really lie inside a wide gap, and make the real one narrower still."], "structure": {"cell": {"a": 8.178, "b": 14.166, "c": 8.873, "beta": 107.96}, "sites": [["Rb", "2a", 0, 0, 0], ["Rb", "4g", 0, 0.3281, 0], ["Ho", "2d", 0, 0.5, 0.5], ["Ac", "4h", 0, 0.166, 0.5], ["Te", "4i", 0.2578, 0, 0.712], ["Te", "8j", 0.2268, 0.3431, 0.7101]], "relaxed_in": "r²SCAN+rVV10", "starting_structure": "a calculated one from the Alexandria database"}, "values": {"refractive_index_at_long_wavelengths": 2.36, "electronic_permittivity": 5.58, "refractive_index_at_589_nm": 2.59, "refractive_index_at_589_nm_by_polarisation": {"perpendicular to the ab plane": 2.45, "along b": 2.65, "along a": 2.65}, "birefringence_at_long_wavelengths": 0.124, "birefringence_at_589_nm": 0.201, "abbe_number": null, "onset_of_direct_absorption_at_1_per_μm_eV": 2.87, "onset_above_band_gap_eV": 0.5, "onset_of_direct_absorption_at_10_per_μm_eV": 3.03, "direct_absorption_at_589_nm_per_μm": 0, "efficiency_of_an_ideal_solar_cell_0.5_μm_thick_by_direct_absorption_percent": 5.1}, "ground_state": {"method": "r²SCAN+rVV10", "program": "our DFT code", "energy_above_hull_meV_per_atom": 13, "magnetic_order_without_4f_moments": "none"}, "notes_on_the_results": {"notes": ["Every transition is moved up by 0.40 eV, which makes the least direct gap 2.74 eV, as in HSE06. The band gap in HSE06 is 2.37 eV, and without phonons nothing is absorbed between the two.", "The transition across r²SCAN+rVV10's least direct gap, at the zone-boundary point k = (0.5, 0.5, −0.5), is forbidden or nearly so: its Kane energy 2|p|²/m is under 0.01 eV. The first transition at that point whose mean Kane energy is 1 eV or more lies 0.14 eV higher.", "Some polarisation reaches 1 per μm at 2.86 eV, and at 2.95 eV all of them do, a spread of 0.09 eV. The first polarisation lies at 11° from a and the last perpendicular to the ab plane, 77° apart.", "Up to 10 eV, the mean ε₂, smoothed by 0.1 eV, has peaks of 7.4 at 3.5 eV and 8.8 at 5.7 eV.", "The mean index rises by 0.2432 from 656 to 486 nm, for an Abbe number of 6.5, which doesn't count, since the crystal absorbs at or near those wavelengths.", "Sunlight (AM1.5G) offers 8.0 mA/cm² above the band gap of 2.37 eV, of which a film 500 nm thick on a mirror, with no reflection at its front, absorbs 2.7 by direct transitions. With only the radiative loss of a perfect absorber with that gap, a film's efficiency would be 5.1%. With so indirect a gap a real film also absorbs with a phonon's help, as silicon does, and could be far more efficient."]}, "run_times": {"this_property": ["Our DFT code, HSE06 single point with band energies (12 atoms, 3×3×3 k-mesh, bands at 7 k-points): 4.5 min on 32 vCPUs (AMD EPYC).", "Our DFT code, r²SCAN+rVV10 single point with independent-particle optics, 2 runs (12 atoms, 36 k-points): 46 s (1 k-point for the optics, 56 empty bands) and 11 min (111 empty bands, k·p interpolation between the k-points) on 4 vCPUs (AMD EPYC).", "Together these used 3.2 vCPU-hours."]}}